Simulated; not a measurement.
{"formula": "Ba8P3NI4", "space_group": "R-3m", "property": "electric field gradients and quadrupole couplings", "method": {"name": "r²SCAN+rVV10", "program": "dft", "known_error": "In our tests on 74 crystals, 83 quadrupole couplings of various elements lay typically 10% from the measured ones, and within 25% four times in five, though small ones can be far off."}, "notes": ["The gradients are for atoms at rest. Vzz is the tensor's principal value of largest size. A coupling is the size of eQVzz/h, for the isotope's tabulated quadrupole moment Q (Stone, IAEA, INDC(NDS)-0833, 2021). A site's number counts its element's sites in the structure's order.", "Spin–orbit coupling is left out, which can move the gradients at and beside I. In our tests it moved some heavy elements' by next to nothing, and Bi's in Bi₂Se₃ by over half.", "The remaining notes are on the crystal's structure and ground state.", "The gap in r²SCAN+rVV10 is typically 20 to 30% too narrow, by our tests."], "caution": "Some of these results are doubtful; see the notes after them.", "values": {"sites": {"Ba1": {"Vzz_1e21_V_per_m2": 1.71, "asymmetry": 0.0, "isotope": "137Ba", "quadrupole_coupling_size_MHz": 9.73, "highest_NQR_line_MHz": 4.87}, "Ba2": {"Vzz_1e21_V_per_m2": 2.96, "asymmetry": 0.87, "isotope": "137Ba", "quadrupole_coupling_size_MHz": 16.9, "highest_NQR_line_MHz": 9.46}, "P": {"Vzz_1e21_V_per_m2": 1.25, "asymmetry": 0.8}, "N": {"Vzz_1e21_V_per_m2": 0.61, "asymmetry": 0.0, "isotope": "14N", "quadrupole_coupling_size_MHz": 0.3, "highest_NQR_line_MHz": 0.225}, "I1": {"Vzz_1e21_V_per_m2": 1.9, "asymmetry": 0.0, "Vzz_axis": "along c", "isotope": "127I", "quadrupole_coupling_size_MHz": 31.5, "highest_NQR_line_MHz": 9.46}, "I2": {"Vzz_1e21_V_per_m2": 5.91, "asymmetry": 0.82, "Vzz_axis": "at 67° to its shortest bond (to Ba)", "isotope": "127I", "quadrupole_coupling_size_MHz": 98.3, "highest_NQR_line_MHz": 26.8}}}, "structure": {"cell": {"a": 9.181, "c": 24.855}, "sites": [["Ba", "6c", 0, 0, 0.2341], ["Ba", "18h", 0.1551, 0.8449, 0.5634], ["P", "9d", 0.5, 0, 0.5], ["N", "3b", 0, 0, 0.5], ["I", "3a", 0, 0, 0], ["I", "9e", 0.5, 0, 0]], "relaxed_in": "r²SCAN+rVV10", "starting_structure": "a calculated one from the Alexandria database"}, "ground_state": {"method": "r²SCAN+rVV10", "program": "dft", "energy_above_hull_meV_per_atom": 32, "magnetic_order": "none"}, "notes_on_the_results": {"notes": ["By Löwdin's projections, I1's p orbital along the axis of Vzz holds 1.78 electrons, and the two across it 1.81 each on average; I2's p orbital along the axis of Vzz holds 1.74 electrons, and the two across it 1.79 each on average. These counts move charge from anions to cations, so they compare only between sites with like neighbours, and to about 0.03 electron. In our tests an imbalance of under 0.2 electron followed the gradient poorly.", "Where the asymmetry is near 1, Vzz's sign and axis say little."]}, "run_times": {"this_property": ["r²SCAN+rVV10 single point with electric field gradients (16 atoms, 4×4×4 k-mesh): 43 s on 4 vCPUs (Intel Xeon).", "r²SCAN+rVV10 single point (16 atoms, 4×4×4 k-mesh): 56 s on 4 vCPUs (Intel Xeon).", "Together these used 6.6 vCPU-minutes."]}}